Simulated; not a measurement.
{"formula": "C11H9F2NO2", "space_group": "P-1", "property": "refractive index and optical absorption", "method": {"name": "r²SCAN+rVV10 by independent particles, moved to HSE06's gap, without excitons, local fields, phonons or spin–orbit coupling", "program": "dft", "known_error": "In our tests on three crystals of molecules or rare-gas atoms the refractive index was 6 to 9% too high, partly because their relaxed cells are denser than the measured ones."}, "notes": ["Local fields, which are strong in a molecule or a molecular ion, would lower the index most along its bonds, and can halve the birefringence, though they hardly changed a carbonate's.", "The onsets rest on HSE06's gap, which is too narrow in such crystals, and leave out excitons, which lower a real edge and so take back much of that error, or reverse it. In our two tests, that gap lay 0.3 and 0.4 eV above the measured edge of absorption.", "Coordinates of k are in the reciprocal axes of the conventional cell.", "The remaining notes are on the crystal's structure and ground state.", "In a crystal of molecules, the gap in r²SCAN+rVV10 was typically 35 to 45% narrower than by G₀W₀ in our tests."], "structure": {"cell": {"a": 5.26, "b": 7.894, "c": 12.194, "alpha": 109.84, "beta": 92.55, "gamma": 101.47}, "sites": [["C", "2i", 0.0076, 0.0982, 0.1744], ["C", "2i", 0.0099, 0.0771, 0.2822], ["C", "2i", 0.2135, 0.6669, 0.1886], ["C", "2i", 0.227, 0.2006, 0.1442], ["C", "2i", 0.2368, 0.1615, 0.3633], ["C", "2i", 0.2665, 0.6621, 0.3786], ["C", "2i", 0.3103, 0.1718, 0.4791], ["C", "2i", 0.3682, 0.7568, 0.1145], ["C", "2i", 0.4381, 0.7204, 0.4873], ["C", "2i", 0.4532, 0.2864, 0.2216], ["C", "2i", 0.4548, 0.2665, 0.3312], ["H", "2i", 0.0307, 0.7123, 0.2012], ["H", "2i", 0.1608, 1.0018, 0.6957], ["H", "2i", 0.1658, 0.9633, 0.8891], ["H", "2i", 0.1718, 0.5167, 0.1466], ["H", "2i", 0.1783, 0.5797, 0.5757], ["H", "2i", 0.1961, 0.1117, 0.5335], ["H", "2i", 0.2163, 0.2134, 0.0586], ["H", "2i", 0.4249, 0.9078, 0.1527], ["H", "2i", 0.3781, 0.6337, 0.8007], ["O", "2i", 0.0449, 0.5668, 0.3605], ["O", "2i", 0.3755, 0.7251, 0.2983], ["N", "2i", 0.3528, 0.6641, 0.5768], ["F", "2i", 0.2224, 0.7069, 0.0082], ["F", "2i", 0.4092, 0.3087, 0.9068]], "relaxed_in": "r²SCAN+rVV10", "starting_structure": "a measured one from the Crystallography Open Database"}, "values": {"refractive_index_at_long_wavelengths": 1.8, "electronic_permittivity": 3.24, "refractive_index_at_589_nm": 1.88, "refractive_index_at_589_nm_by_polarisation": {"at 34° from b": 1.5, "at 49° from c": 1.88, "at 42° from c": 2.19}, "birefringence_at_long_wavelengths": 0.557, "birefringence_at_589_nm": 0.684, "abbe_number": 12, "onset_of_direct_absorption_at_1_per_μm_eV": 3.65, "onset_above_band_gap_eV": 0.19, "onset_of_direct_absorption_at_10_per_μm_eV": 3.7, "direct_absorption_at_589_nm_per_μm": 0, "efficiency_of_an_ideal_solar_cell_0.5_μm_thick_by_direct_absorption_percent": 0.8}, "ground_state": {"method": "r²SCAN+rVV10", "program": "dft", "energy_above_hull_meV_per_atom": 262, "magnetic_order": "none"}, "notes_on_the_results": {"notes": ["Every transition is moved up by 0.69 eV, which makes the least direct gap 3.54 eV, as in HSE06. The band gap in HSE06 is 3.47 eV, and without phonons nothing is absorbed between the two.", "The transition across r²SCAN+rVV10's least direct gap, at the zone-boundary point k = (0, 0.5, −0.5), is forbidden or nearly so: its Kane energy 2|p|²/m is under 0.01 eV. The first transition at that point whose mean Kane energy is 1 eV or more lies 0.88 eV higher.", "Some polarisation reaches 1 per μm at 3.64 eV, and at 4.25 eV all of them do, a spread of 0.61 eV. The first polarisation lies at 40° from a and the last at 26° from a, 46° apart.", "Up to 11 eV, the mean ε₂, smoothed by 0.1 eV, has 5 peaks, of which the lowest in energy and the most prominent are 4.1 at 3.8 eV, 7.5 at 4.3 eV, 3.0 at 6.0 eV and 1.5 at 7.3 eV.", "The remaining notes are on the crystal's structure and ground state.", "Its volume ends 9% smaller than in the measured structure from which it began. The calculation leaves out thermal and zero-point expansion."]}, "run_times": {"this_property": ["HSE06 single point with band energies (50 atoms, 24 k-points, bands at 4 k-points): 19 s on 32 vCPUs (AMD EPYC).", "r²SCAN+rVV10 single point with independent-particle optics (50 atoms, 40 k-points, 20-point k-mesh for the optics, 200 bands, k·p interpolation between the k-points): 32 s on 16 vCPUs (AMD EPYC).", "r²SCAN+rVV10 single point with independent-particle optics (50 atoms, 40 k-points, 1 k-point for the optics, 69 empty bands): 25 s on 16 vCPUs (AMD EPYC).", "Together these used 25 vCPU-minutes."]}}